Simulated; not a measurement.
{"what": "The least recoil energy that knocks S off a surface, as in sputtering and in the ion step of plasma atomic layer etching", "surface": "a monolayer of MoS₂, then modified (added F: 8 in the cell, or 5.7 per nm²)", "kick": "It's given to the S atom, and not to the ligands that hang on it, along the outward normal.", "series": "Other records change the material, its ending, the modifier, its coverage, the kicked atoms or the angle.", "method": "Born–Oppenheimer molecular dynamics in plane-wave PAW DFT, with r²SCAN in VASP, a cutoff of 400 eV and no dipole correction. Here a spin-polarised state is the lower after only a small stretch, so it was also tried at every fifth step until it was found. The cell has Γ alone, Gaussian smearing of 0.08 eV, whose free energy it follows, and the PAW files F, Mo and S.", "search": "The kicked atoms are given one common velocity, and the rest start still, at 0 K. Velocity Verlet moves them on VASP's forces, with no thermostat and a time step that keeps each move under about 0.1 Å. As bonds stretch, the electrons are solved again from spin-polarised starts, and a lower state is taken. A trial near the threshold then goes back to about where that state became the lower. The energy that it still gains is added to the outward motion of the kicked atoms and their ligands. A trial ends once the leading atom has turned back, or has come clear, with whatever it carries, by 2.5 Å more than the covalent radii's sum and at least 4 Å, or by 0.8 Å less once it's over the whole slab and pulled by under 0.2 eV/Å. One that does neither in 1.6 ps or 700 steps, or that nears the slab's next image, counts as not leaving. One that is clear counts as leaving if it has energy to spare. That is its kinetic energy along the normal, less the binding that remains and the numerical drift of the total energy, of which a hot molecule, or one with atoms that weren't kicked, is charged only its rise's share. The binding comes from the slab and the fragment calculated apart, each neutral and as it stands. Kicks are tried until one that takes it off and one that doesn't lie within 6%. That assumes that a stronger kick never does less, which can fail where the atom runs into others or can take them with it.", "limits": "This is one site and one direction, and counts only the first flight. What leaves is taken to be neutral, and the electrons stay in their lowest state that was found. Their total spin is free to change, which a real flight may be too quick for, and would then cost more. There are no vibrations, which would spread the threshold, and no spin–orbit coupling, which would lower it for a heavy open-shell atom. It isn't the ion energy at which sputtering begins, since an ion passes on only part of its energy, and that has to be turned outwards.", "check_against_measurements": "Three thresholds in r²SCAN were checked against electron-beam damage. A threshold's largest part is the energy to free an atom, which was checked by 24 elements' cohesive energies, without zero-point or spin–orbit terms. In r²SCAN those are a mean of 0.36 eV (6%) off, and the differences between elements 0.51 eV (25%), of which 94% have the right sign. The three thresholds meet the marks that were set beforehand, and those differences miss theirs, of 20%. Neither check has a surface of this sort, so it's unchecked.", "slab": "Mo₁₆F₈S₃₂, over 140 Å². The sheet has the bulk crystal's lattice, and hangs free. The modified layer is the lowest, in r²SCAN+rVV10 in our DFT code, of those that learned potentials proposed after 13,491 trial structures. A plasma leaves a layer that is less ordered, and often thicker. Its lattice is r²SCAN+rVV10's, from our DFT code. Its free atoms were relaxed in r²SCAN in VASP, to a largest force of 0.04 eV/Å.", "threshold_in_r²SCAN": {"no_threshold": "The search was stopped unfinished, for want of computing time. A kick of 0.35 eV took the S off, as S₂F. One of 0.3145 eV didn't."}, "the_kicked_atoms": {"about": "In r²SCAN, before the kick. Bonds are judged by distance, up to 1.25 times the covalent radii's sum, but none is counted between a compound's cations, and only one for an H on a non-metal. Bader's charges scatter by about 0.1 e between like atoms.", "kicked_mass_Da": 32.1, "depth_of_the_S_under_the_highest_atom_Å": 0.74, "bonds_to_the_rest_Å": {"S–Mo": [2.68], "S–S": [1.87], "S–F": [1.65]}, "in_the_way": "Going straight, a kicked S would pass 1.48 Å from F 55. They're 1.65 Å apart at rest, and their covalent radii sum to 1.62. That atom is carried off too.", "Bader_charges_e": {"the_kicked_S": 0.65, "mean_of_the_atoms_that_hold_it": {"F": -0.64, "Mo": 2.43, "S": -0.04}}, "the_slab's_gap_on_these_k_points_eV": 0.32}, "frozen_removal_energy": {"about": "The energy to take the kicked atoms far away with every atom frozen, theirs and the slab's, as single points on the r²SCAN structure. The slab and the free atoms are each neutral, and each the lowest that a few starting spins led to. The other methods start from r²SCAN's electronic states, and only rVV10 has long-range dispersion. Nothing relaxes, so it's more than a desorption energy.", "eV": {"r²SCAN": 7.33, "r²SCAN+rVV10": 7.44, "PBEsol": 8.15, "RPBE": 6.72, "HSE06": 7.14}, "the_methods": "agree that it costs energy", "spread_eV": 1.43, "spread_%_of_r²SCAN's": 19.6, "moments_in_r²SCAN_μB": {"free S": 2, "the slab that is left": 2.0}, "note": "HSE06's value counts from a spin-polarised run of the whole slab, which ended with no net moment, but 0.11 eV under the run without spin."}, "trials_in_r²SCAN": [{"kick_eV": 0.3145, "outcome": "the S turned back", "after_fs": 508, "steps_calculated": 157, "highest_rise_of_its_centre_with_any_ligands_still_near_it_Å": 0.63, "gained_by_changes_of_spin_state_eV": 0.01, "drift_of_the_total_energy_%_of_the_kick": 13.7}, {"kick_eV": 0.35, "outcome": "S₂F leaves", "after_fs": 374, "steps_calculated": 120, "highest_rise_of_its_centre_with_any_ligands_still_near_it_Å": 1.54, "kinetic_energy_along_the_normal_eV": 0.09, "binding_that_remains_eV": 0.06, "spare_eV": 0.02, "gained_by_changes_of_spin_state_eV": 0.02, "drift_of_the_total_energy_%_of_the_kick": 7.1}, {"kick_eV": 0.3686, "outcome": "S₂F leaves", "after_fs": 528, "steps_calculated": 163, "highest_rise_of_its_centre_with_any_ligands_still_near_it_Å": 1.9, "drift_of_the_total_energy_%_of_the_kick": 16.5}, {"kick_eV": 0.3882, "outcome": "S₂F leaves", "after_fs": 381, "steps_calculated": 118, "highest_rise_of_its_centre_with_any_ligands_still_near_it_Å": 1.7, "binding_that_remains_eV": 0.05, "gained_by_changes_of_spin_state_eV": 0.04, "drift_of_the_total_energy_%_of_the_kick": -0.2}, {"kick_eV": 0.4375, "outcome": "S₂F leaves", "after_fs": 302, "steps_calculated": 94, "highest_rise_of_its_centre_with_any_ligands_still_near_it_Å": 1.57, "kinetic_energy_along_the_normal_eV": 0.13, "binding_that_remains_eV": 0.05, "spare_eV": 0.07, "gained_by_changes_of_spin_state_eV": 0.05, "drift_of_the_total_energy_%_of_the_kick": 3.6}], "the_slowest_flight_that_left": {"about": "In r²SCAN, after the kick of 0.35 eV. The rise, the kinetic energy and the pull are along the normal, for the centre of mass of the kicked atoms with any ligands that hung on them, less any that have broken away. Their moment is that within the PAW spheres, which hold only part of it.", "columns": ["fs", "rise_Å", "kinetic_energy_eV", "the_cell's_potential_energy_eV", "pull_back_eV_per_Å", "moment_μB"], "rows": [[122.46, 0.51, 0.06, 0.17, 0.1, 0.46], [256.49, 1.0, 0.08, 0.0, -0.11, 0.56], [367.64, 1.51, 0.09, 0.02, -0.03, 0.6]], "hardest_pull_eV_per_Å": 0.53, "at_a_rise_of_Å": 0.1, "as_S₂F_comes_clear": {"angle_from_the_normal_deg": 31, "kinetic_energy_of_its_sideways_motion_eV": 0.03, "kinetic_energy_of_its_rotation_and_vibration_eV": 0.04, "kinetic_energy_of_the_slab_eV": 0.21, "largest_move_of_an_atom_of_the_slab_Å": 0.64}}, "tests_of_the_method": {"The frozen removal energy in r²SCAN on a shifted 2×2 mesh": {"eV": 7.33, "difference_eV": 0.0, "difference_%": 0.1}}, "structure": {"about": "In Å, with atoms counted from 0.", "cell": [[12.693, 0.0, 0.0], [-6.346, 10.992, 0.0], [0.0, 0.0, 22.3]], "symbols": ["S", "S", "S", "S", "S", "S", "S", "S", "S", "S", "S", "S", "S", "S", "S", "S", "Mo", "Mo", "Mo", "Mo", "Mo", "Mo", "Mo", "Mo", "Mo", "Mo", "Mo", "Mo", "Mo", "Mo", "Mo", "Mo", "S", "S", "S", "S", "S", "S", "S", "S", "S", "S", "S", "S", "S", "S", "S", "S", "F", "F", "F", "F", "F", "F", "F", "F"], "positions": [[1.589, 0.943, 2.039], [0.016, 3.679, 2.027], [-1.617, 6.363, 1.961], [-3.189, 9.193, 1.993], [4.751, 0.903, 2.025], [3.156, 3.676, 2.029], [1.585, 6.471, 1.965], [-0.038, 9.152, 1.992], [7.932, 0.859, 2.061], [6.347, 3.632, 2.013], [4.792, 6.36, 1.958], [3.22, 9.146, 1.979], [11.115, 0.904, 2.017], [9.519, 3.634, 2.012], [7.935, 6.393, 1.97], [6.368, 9.192, 1.988], [-0.006, 1.845, 3.593], [-1.588, 4.575, 3.566], [-3.183, 7.324, 3.529], [-4.759, 10.081, 3.575], [3.18, 1.845, 3.599], [1.586, 4.646, 3.578], [-0.103, 7.389, 3.452], [-1.618, 10.069, 3.548], [6.358, 1.799, 3.581], [4.761, 4.575, 3.565], [3.277, 7.387, 3.448], [1.642, 11.541, 7.775], [9.505, 1.798, 3.576], [7.933, 4.572, 3.556], [6.358, 7.323, 3.526], [4.795, 10.068, 3.537], [1.584, 0.92, 5.144], [0.007, 3.707, 5.138], [-1.587, 6.436, 5.086], [-3.17, 9.145, 5.109], [4.774, 0.874, 5.143], [3.166, 3.709, 5.138], [1.588, 6.62, 5.012], [3.541, 11.15, 9.626], [7.931, 0.733, 5.018], [6.353, 3.657, 5.116], [4.761, 6.437, 5.083], [5.248, 11.314, 8.881], [11.095, 0.872, 5.13], [9.511, 3.654, 5.116], [7.932, 6.417, 5.104], [6.341, 9.145, 5.106], [2.862, 10.259, 7.113], [0.504, 13.022, 7.569], [3.435, 9.021, 4.749], [0.842, 11.381, 9.453], [-0.259, 9.023, 4.76], [0.385, 10.238, 7.256], [2.992, 12.827, 7.477], [3.156, 12.574, 10.363]], "held_atoms": [], "kicked_atoms": [39], "direction_of_the_kick": [0, 0, 1], "moves_of_over_0.2_Å_by_the_end_of_the_trial_at_0.35_eV": {"Mo 27": [-0.31, 0.23, -0.17], "S 39": [0.61, -0.04, 1.71], "S 43": [0.64, -0.22, 1.71], "F 48": [-0.02, 0.34, 0.37], "F 49": [-0.62, -0.03, -0.06], "F 51": [0.44, 0.17, 0.03], "F 53": [-0.38, 0.27, -0.01], "F 54": [-0.49, 0.41, 0.08], "F 55": [0.49, 0.08, 0.98]}}, "run_times": ["r²SCAN relaxation in VASP (56 atoms): 963 s on 16 vCPUs (Intel Xeon).", "single point in VASP (r²SCAN), 8 runs (53 to 56 atoms): 161 to 2,782 s each on 16 vCPUs (AMD EPYC, Intel Xeon).", "single points of a free atom or molecule in VASP, in several spin states (r²SCAN), 5 runs (1 to 3 atoms): 23 to 117 s each on 16 vCPUs (AMD EPYC, Intel Xeon).", "a leg of a r²SCAN trajectory in VASP, 21 runs (56 atoms): 331 to 5,087 s each on 16 vCPUs (AMD EPYC, Intel Xeon).", "single points in VASP (r²SCAN, r²SCAN+rVV10, PBEsol, RPBE), 2 runs (55 to 56 atoms): 191 to 776 s each on 16 vCPUs (AMD EPYC).", "single points of a free atom or molecule in VASP, in several spin states (r²SCAN, r²SCAN+rVV10, PBEsol, RPBE) (1 atoms): 101 s on 16 vCPUs (AMD EPYC).", "r²SCAN single point in VASP, with Bader's charges by critic2 (56 atoms): 163 s on 16 vCPUs (AMD EPYC).", "single points in VASP (r²SCAN, HSE06), 2 runs (55 to 56 atoms): 639 to 1,693 s each on 16 vCPUs (AMD EPYC).", "single points of a free atom or molecule in VASP, in several spin states (r²SCAN, HSE06) (1 atoms): 87 s on 16 vCPUs (AMD EPYC)."]}